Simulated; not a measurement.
{"series": "abstraction by a radical, as the reaction changes (crystal: Si; face: (001)-2×1; cover of the other sites: Cl; at a surface Si atom)", "what_changes": "the reaction", "about": "These values are gathered from the members' own records, and the series may have further members that aren't given here. A pair of members is compared in the methods that have both. The methods disagree on it if two put it in opposite orders, each by more than any stated margin, and it's otherwise too close to tell if one is within that margin. Signs are counted likewise. A percentage is null where the mean size is within the margin. Agreement between methods doesn't show that they're right.", "quantities": [{"quantity": "the barrier from the lowest earlier minimum on the surface to the saddle, in eV", "methods_and_checks": ["Plane-wave PAW DFT on slabs in the DFT code, with no zero-point terms. A learned potential proposed the structures, r²SCAN+rVV10 converged them, and any other method is a single point on those. This sort of step missed our check against measurements. Against 3 measured activation energies for an H atom to take hydrogen from silicon or diamond, with zero-point terms added and the lowest of our mechanisms for each, r²SCAN+rVV10 was off by 0.15 eV on average (131% of their mean size), and too low in each. Most of that error is diamond's, as silicon has almost no barrier. RPBE has no dispersion term, so can put a state that dispersion binds, as it does a large adsorbed molecule, far too high. The methods' agreement is therefore also counted without it. A value “on a cluster” is a hybrid's on the slab, corrected to the named method on a cluster that is cut from it, and so isn't independent of that hybrid's."], "members": [{"member": "H(g) + Cl* → HCl(g)", "r²SCAN+rVV10": 0.25, "CCSD(T) on a cluster": 0.52, "HSE06-D3(BJ)": 0.36, "rev-vdW-DF2": 0.14, "RPBE": 0.18, "ωB97M-V on a cluster": 0.52}, {"member": "SiH₃(g) + Cl* → SiH₃Cl(g)", "note": "Its own record lists a doubt.", "r²SCAN+rVV10": 0.12, "CCSD(T) on a cluster": 0.29, "HSE06-D3(BJ)": 0.16, "rev-vdW-DF2": 0.03, "RPBE": 0.14, "ωB97M-V on a cluster": 0.25}], "agreement": {"margin": 0.03, "all methods but CCSD(T) on a cluster and RPBE and ωB97M-V on a cluster": {"on_each_member's_sign": {"agree": 1, "disagree": 0, "too_close_to_tell": 1}, "on_each_pair's_order": {"agree": 1, "disagree": 0}}, "all methods": {"on_each_member's_sign": {"agree": 1, "disagree": 0, "too_close_to_tell": 1}, "on_each_pair's_order": {"agree": 1, "disagree": 0}}, "HSE06-D3(BJ) against r²SCAN+rVV10": {"on_each_member's_sign": {"agree": 2, "disagree": 0}, "on_each_pair's_order": {"agree": 1, "disagree": 0}, "mean_difference": 0.075, "mean_absolute_difference_as_percent_of_the_mean_size": 40.5, "mean_absolute_difference_in_changes_between_members_as_percent_of_their_mean_size": 53.8}, "rev-vdW-DF2 against r²SCAN+rVV10": {"on_each_member's_sign": {"agree": 1, "disagree": 0, "too_close_to_tell": 1}, "on_each_pair's_order": {"agree": 1, "disagree": 0}, "mean_difference": -0.1, "mean_absolute_difference_as_percent_of_the_mean_size": 54.1, "mean_absolute_difference_in_changes_between_members_as_percent_of_their_mean_size": 15.4}, "CCSD(T) on a cluster against r²SCAN+rVV10": {"on_each_member's_sign": {"agree": 2, "disagree": 0}, "on_each_pair's_order": {"agree": 1, "disagree": 0}, "mean_difference": 0.22, "mean_absolute_difference_as_percent_of_the_mean_size": 118.9, "mean_absolute_difference_in_changes_between_members_as_percent_of_their_mean_size": 76.9}, "RPBE against r²SCAN+rVV10": {"on_each_member's_sign": {"agree": 2, "disagree": 0}, "on_each_pair's_order": {"agree": 1, "disagree": 0}, "mean_difference": -0.025, "mean_absolute_difference_as_percent_of_the_mean_size": 24.3, "mean_absolute_difference_in_changes_between_members_as_percent_of_their_mean_size": 69.2}, "ωB97M-V on a cluster against r²SCAN+rVV10": {"on_each_member's_sign": {"agree": 2, "disagree": 0}, "on_each_pair's_order": {"agree": 1, "disagree": 0}, "mean_difference": 0.2, "mean_absolute_difference_as_percent_of_the_mean_size": 108.1, "mean_absolute_difference_in_changes_between_members_as_percent_of_their_mean_size": 107.7}}}, {"quantity": "the largest rise on the whole way from the reactants to the products, any desorption included, in eV", "methods_and_checks": ["Plane-wave PAW DFT on slabs in the DFT code, with no zero-point terms. A learned potential proposed the structures, r²SCAN+rVV10 converged them, and any other method is a single point on those. This sort of step missed our check against measurements. Against 3 measured activation energies for an H atom to take hydrogen from silicon or diamond, with zero-point terms added and the lowest of our mechanisms for each, r²SCAN+rVV10 was off by 0.15 eV on average (131% of their mean size), and too low in each. Most of that error is diamond's, as silicon has almost no barrier. RPBE has no dispersion term, so can put a state that dispersion binds, as it does a large adsorbed molecule, far too high. The methods' agreement is therefore also counted without it. A value “on a cluster” is a hybrid's on the slab, corrected to the named method on a cluster that is cut from it, and so isn't independent of that hybrid's."], "members": [{"member": "H(g) + Cl* → HCl(g)", "r²SCAN+rVV10": 0.25, "CCSD(T) on a cluster": 0.52, "HSE06-D3(BJ)": 0.36, "rev-vdW-DF2": 0.19, "RPBE": 0.26, "ωB97M-V on a cluster": 0.53}, {"member": "SiH₃(g) + Cl* → SiH₃Cl(g)", "note": "Its own record lists a doubt.", "r²SCAN+rVV10": 0.25, "CCSD(T) on a cluster": 0.29, "HSE06-D3(BJ)": 0.33, "rev-vdW-DF2": 0.26, "RPBE": 0.2, "ωB97M-V on a cluster": 0.31}], "agreement": {"margin": 0.03, "all methods but CCSD(T) on a cluster and RPBE and ωB97M-V on a cluster": {"on_each_member's_sign": {"agree": 2, "disagree": 0}, "on_each_pair's_order": {"agree": 0, "disagree": 0, "too_close_to_tell": 1}}, "all methods": {"on_each_member's_sign": {"agree": 2, "disagree": 0}, "on_each_pair's_order": {"agree": 0, "disagree": 1}}, "HSE06-D3(BJ) against r²SCAN+rVV10": {"on_each_member's_sign": {"agree": 2, "disagree": 0}, "on_each_pair's_order": {"agree": 0, "disagree": 0, "too_close_to_tell": 1}, "mean_difference": 0.095, "mean_absolute_difference_as_percent_of_the_mean_size": 38.0, "mean_absolute_difference_in_changes_between_members_as_percent_of_their_mean_size": null}, "rev-vdW-DF2 against r²SCAN+rVV10": {"on_each_member's_sign": {"agree": 2, "disagree": 0}, "on_each_pair's_order": {"agree": 0, "disagree": 0, "too_close_to_tell": 1}, "mean_difference": -0.025, "mean_absolute_difference_as_percent_of_the_mean_size": 14.0, "mean_absolute_difference_in_changes_between_members_as_percent_of_their_mean_size": null}, "CCSD(T) on a cluster against r²SCAN+rVV10": {"on_each_member's_sign": {"agree": 2, "disagree": 0}, "on_each_pair's_order": {"agree": 0, "disagree": 0, "too_close_to_tell": 1}, "mean_difference": 0.155, "mean_absolute_difference_as_percent_of_the_mean_size": 62.0, "mean_absolute_difference_in_changes_between_members_as_percent_of_their_mean_size": null}, "RPBE against r²SCAN+rVV10": {"on_each_member's_sign": {"agree": 2, "disagree": 0}, "on_each_pair's_order": {"agree": 0, "disagree": 0, "too_close_to_tell": 1}, "mean_difference": -0.02, "mean_absolute_difference_as_percent_of_the_mean_size": 12.0, "mean_absolute_difference_in_changes_between_members_as_percent_of_their_mean_size": null}, "ωB97M-V on a cluster against r²SCAN+rVV10": {"on_each_member's_sign": {"agree": 2, "disagree": 0}, "on_each_pair's_order": {"agree": 0, "disagree": 0, "too_close_to_tell": 1}, "mean_difference": 0.17, "mean_absolute_difference_as_percent_of_the_mean_size": 68.0, "mean_absolute_difference_in_changes_between_members_as_percent_of_their_mean_size": null}}}, {"quantity": "the saddle's energy from the gas, in eV", "methods_and_checks": ["Plane-wave PAW DFT on slabs in the DFT code, with no zero-point terms. A learned potential proposed the structures, r²SCAN+rVV10 converged them, and any other method is a single point on those. This sort of step missed our check against measurements. Against 3 measured activation energies for an H atom to take hydrogen from silicon or diamond, with zero-point terms added and the lowest of our mechanisms for each, r²SCAN+rVV10 was off by 0.15 eV on average (131% of their mean size), and too low in each. Most of that error is diamond's, as silicon has almost no barrier. RPBE has no dispersion term, so can put a state that dispersion binds, as it does a large adsorbed molecule, far too high. The methods' agreement is therefore also counted without it. A value “on a cluster” is a hybrid's on the slab, corrected to the named method on a cluster that is cut from it, and so isn't independent of that hybrid's."], "members": [{"member": "H(g) + Cl* → HCl(g)", "r²SCAN+rVV10": 0.18, "CCSD(T) on a cluster": 0.5, "HSE06-D3(BJ)": 0.34, "rev-vdW-DF2": 0.07, "RPBE": 0.26, "ωB97M-V on a cluster": 0.53}, {"member": "SiH₃(g) + Cl* → SiH₃Cl(g)", "note": "Its own record lists a doubt.", "r²SCAN+rVV10": -0.01, "CCSD(T) on a cluster": 0.14, "HSE06-D3(BJ)": -0.02, "rev-vdW-DF2": -0.12, "RPBE": 0.2, "ωB97M-V on a cluster": 0.1}], "agreement": {"margin": 0.03, "all methods but CCSD(T) on a cluster and RPBE and ωB97M-V on a cluster": {"on_each_member's_sign": {"agree": 1, "disagree": 0, "too_close_to_tell": 1}, "on_each_pair's_order": {"agree": 1, "disagree": 0}}, "all methods": {"on_each_member's_sign": {"agree": 1, "disagree": 1}, "on_each_pair's_order": {"agree": 1, "disagree": 0}}, "HSE06-D3(BJ) against r²SCAN+rVV10": {"on_each_member's_sign": {"agree": 1, "disagree": 0, "too_close_to_tell": 1}, "on_each_pair's_order": {"agree": 1, "disagree": 0}, "mean_difference": 0.075, "mean_absolute_difference_as_percent_of_the_mean_size": 89.5, "mean_absolute_difference_in_changes_between_members_as_percent_of_their_mean_size": 89.5}, "rev-vdW-DF2 against r²SCAN+rVV10": {"on_each_member's_sign": {"agree": 1, "disagree": 0, "too_close_to_tell": 1}, "on_each_pair's_order": {"agree": 1, "disagree": 0}, "mean_difference": -0.11, "mean_absolute_difference_as_percent_of_the_mean_size": 115.8, "mean_absolute_difference_in_changes_between_members_as_percent_of_their_mean_size": 0.0}, "CCSD(T) on a cluster against r²SCAN+rVV10": {"on_each_member's_sign": {"agree": 1, "disagree": 0, "too_close_to_tell": 1}, "on_each_pair's_order": {"agree": 1, "disagree": 0}, "mean_difference": 0.235, "mean_absolute_difference_as_percent_of_the_mean_size": 247.4, "mean_absolute_difference_in_changes_between_members_as_percent_of_their_mean_size": 89.5}, "RPBE against r²SCAN+rVV10": {"on_each_member's_sign": {"agree": 1, "disagree": 0, "too_close_to_tell": 1}, "on_each_pair's_order": {"agree": 1, "disagree": 0}, "mean_difference": 0.145, "mean_absolute_difference_as_percent_of_the_mean_size": 152.6, "mean_absolute_difference_in_changes_between_members_as_percent_of_their_mean_size": 68.4}, "ωB97M-V on a cluster against r²SCAN+rVV10": {"on_each_member's_sign": {"agree": 1, "disagree": 0, "too_close_to_tell": 1}, "on_each_pair's_order": {"agree": 1, "disagree": 0}, "mean_difference": 0.23, "mean_absolute_difference_as_percent_of_the_mean_size": 242.1, "mean_absolute_difference_in_changes_between_members_as_percent_of_their_mean_size": 126.3}}}, {"quantity": "the adsorption energy, in eV", "methods_and_checks": ["Plane-wave PAW DFT on slabs in the DFT code, with no zero-point terms. A learned potential proposed the structures, r²SCAN+rVV10 converged them, and any other method is a single point on those. This sort of step missed our check against measurements. Against 3 measured activation energies for an H atom to take hydrogen from silicon or diamond, with zero-point terms added and the lowest of our mechanisms for each, r²SCAN+rVV10 was off by 0.15 eV on average (131% of their mean size), and too low in each. Most of that error is diamond's, as silicon has almost no barrier. RPBE has no dispersion term, so can put a state that dispersion binds, as it does a large adsorbed molecule, far too high. The methods' agreement is therefore also counted without it. A value “on a cluster” is a hybrid's on the slab, corrected to the named method on a cluster that is cut from it, and so isn't independent of that hybrid's."], "members": [{"member": "H(g) + Cl* → HCl(g)", "r²SCAN+rVV10": -0.07, "CCSD(T) on a cluster": -0.01, "HSE06-D3(BJ)": -0.02, "rev-vdW-DF2": -0.07, "RPBE": 0.08, "ωB97M-V on a cluster": 0.01}, {"member": "SiH₃(g) + Cl* → SiH₃Cl(g)", "note": "Its own record lists a doubt.", "r²SCAN+rVV10": -0.13, "CCSD(T) on a cluster": -0.15, "HSE06-D3(BJ)": -0.18, "rev-vdW-DF2": -0.15, "RPBE": 0.06, "ωB97M-V on a cluster": -0.15}], "agreement": {"margin": 0.03, "all methods but CCSD(T) on a cluster and RPBE and ωB97M-V on a cluster": {"on_each_member's_sign": {"agree": 1, "disagree": 0, "too_close_to_tell": 1}, "on_each_pair's_order": {"agree": 1, "disagree": 0}}, "all methods": {"on_each_member's_sign": {"agree": 0, "disagree": 2}, "on_each_pair's_order": {"agree": 0, "disagree": 0, "too_close_to_tell": 1}}, "HSE06-D3(BJ) against r²SCAN+rVV10": {"on_each_member's_sign": {"agree": 1, "disagree": 0, "too_close_to_tell": 1}, "on_each_pair's_order": {"agree": 1, "disagree": 0}, "mean_difference": 0.0, "mean_absolute_difference_as_percent_of_the_mean_size": 50.0, "mean_absolute_difference_in_changes_between_members_as_percent_of_their_mean_size": 166.7}, "rev-vdW-DF2 against r²SCAN+rVV10": {"on_each_member's_sign": {"agree": 2, "disagree": 0}, "on_each_pair's_order": {"agree": 1, "disagree": 0}, "mean_difference": -0.01, "mean_absolute_difference_as_percent_of_the_mean_size": 10.0, "mean_absolute_difference_in_changes_between_members_as_percent_of_their_mean_size": 33.3}, "CCSD(T) on a cluster against r²SCAN+rVV10": {"on_each_member's_sign": {"agree": 1, "disagree": 0, "too_close_to_tell": 1}, "on_each_pair's_order": {"agree": 1, "disagree": 0}, "mean_difference": 0.02, "mean_absolute_difference_as_percent_of_the_mean_size": 40.0, "mean_absolute_difference_in_changes_between_members_as_percent_of_their_mean_size": 133.3}, "RPBE against r²SCAN+rVV10": {"on_each_member's_sign": {"agree": 0, "disagree": 2}, "on_each_pair's_order": {"agree": 0, "disagree": 0, "too_close_to_tell": 1}, "mean_difference": 0.17, "mean_absolute_difference_as_percent_of_the_mean_size": 170.0, "mean_absolute_difference_in_changes_between_members_as_percent_of_their_mean_size": 66.7}, "ωB97M-V on a cluster against r²SCAN+rVV10": {"on_each_member's_sign": {"agree": 1, "disagree": 0, "too_close_to_tell": 1}, "on_each_pair's_order": {"agree": 1, "disagree": 0}, "mean_difference": 0.03, "mean_absolute_difference_as_percent_of_the_mean_size": 50.0, "mean_absolute_difference_in_changes_between_members_as_percent_of_their_mean_size": 166.7}}}, {"quantity": "the reaction energy, in eV", "methods_and_checks": ["Plane-wave PAW DFT on slabs in the DFT code, with no zero-point terms. A learned potential proposed the structures, r²SCAN+rVV10 converged them, and any other method is a single point on those. This sort of step missed our check against measurements. Against 3 measured activation energies for an H atom to take hydrogen from silicon or diamond, with zero-point terms added and the lowest of our mechanisms for each, r²SCAN+rVV10 was off by 0.15 eV on average (131% of their mean size), and too low in each. Most of that error is diamond's, as silicon has almost no barrier. RPBE has no dispersion term, so can put a state that dispersion binds, as it does a large adsorbed molecule, far too high. The methods' agreement is therefore also counted without it. A value “on a cluster” is a hybrid's on the slab, corrected to the named method on a cluster that is cut from it, and so isn't independent of that hybrid's."], "members": [{"member": "H(g) + Cl* → HCl(g)", "r²SCAN+rVV10": -0.37, "CCSD(T) on a cluster": -0.37, "HSE06-D3(BJ)": -0.33, "rev-vdW-DF2": -0.49, "RPBE": -0.72, "ωB97M-V on a cluster": -0.29}, {"member": "SiH₃(g) + Cl* → SiH₃Cl(g)", "note": "Its own record lists a doubt.", "r²SCAN+rVV10": -0.49, "CCSD(T) on a cluster": -0.54, "HSE06-D3(BJ)": -0.5, "rev-vdW-DF2": -0.5, "RPBE": -0.71, "ωB97M-V on a cluster": -0.54}], "agreement": {"margin": 0.03, "all methods but CCSD(T) on a cluster and RPBE and ωB97M-V on a cluster": {"on_each_member's_sign": {"agree": 2, "disagree": 0}, "on_each_pair's_order": {"agree": 0, "disagree": 0, "too_close_to_tell": 1}}, "all methods": {"on_each_member's_sign": {"agree": 2, "disagree": 0}, "on_each_pair's_order": {"agree": 0, "disagree": 0, "too_close_to_tell": 1}}, "HSE06-D3(BJ) against r²SCAN+rVV10": {"on_each_member's_sign": {"agree": 2, "disagree": 0}, "on_each_pair's_order": {"agree": 1, "disagree": 0}, "mean_difference": 0.015, "mean_absolute_difference_as_percent_of_the_mean_size": 5.8, "mean_absolute_difference_in_changes_between_members_as_percent_of_their_mean_size": 41.7}, "rev-vdW-DF2 against r²SCAN+rVV10": {"on_each_member's_sign": {"agree": 2, "disagree": 0}, "on_each_pair's_order": {"agree": 0, "disagree": 0, "too_close_to_tell": 1}, "mean_difference": -0.065, "mean_absolute_difference_as_percent_of_the_mean_size": 15.1, "mean_absolute_difference_in_changes_between_members_as_percent_of_their_mean_size": 91.7}, "CCSD(T) on a cluster against r²SCAN+rVV10": {"on_each_member's_sign": {"agree": 2, "disagree": 0}, "on_each_pair's_order": {"agree": 1, "disagree": 0}, "mean_difference": -0.025, "mean_absolute_difference_as_percent_of_the_mean_size": 5.8, "mean_absolute_difference_in_changes_between_members_as_percent_of_their_mean_size": 41.7}, "RPBE against r²SCAN+rVV10": {"on_each_member's_sign": {"agree": 2, "disagree": 0}, "on_each_pair's_order": {"agree": 0, "disagree": 0, "too_close_to_tell": 1}, "mean_difference": -0.285, "mean_absolute_difference_as_percent_of_the_mean_size": 66.3, "mean_absolute_difference_in_changes_between_members_as_percent_of_their_mean_size": 108.3}, "ωB97M-V on a cluster against r²SCAN+rVV10": {"on_each_member's_sign": {"agree": 2, "disagree": 0}, "on_each_pair's_order": {"agree": 1, "disagree": 0}, "mean_difference": 0.015, "mean_absolute_difference_as_percent_of_the_mean_size": 15.1, "mean_absolute_difference_in_changes_between_members_as_percent_of_their_mean_size": 108.3}}}]}